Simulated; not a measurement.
{"formula": "LaY3Au2", "space_group": "Pmc2_1", "property": "optical response and colour of a metal", "method": {"name": "r²SCAN", "program": "dft", "known_error": "In our tests on 21 metals, its reflectance near 633 nm missed the measured one by 4 percentage points in the median, but by 19 to 28 in copper, TiN and AuAl₂, and in an earlier test by 38 in VN."}, "notes": ["The spectrum is that of independent particles, without local fields or spin–orbit coupling. The free electrons' damping isn't calculated, but taken as 0.1 eV. The transitions between bands are smeared by 0.1 eV, and their lifetimes, which would smooth peaks and dips, are left out.", "A reflectance is a flat surface's at normal incidence, and the colour is that of its mirror reflection in daylight. They and ε are means over polarisations. The film is free-standing and has that mean ε, and the sunlight is AM1.5G. The sphere is far smaller than the wavelength, and a value for a range is a mean over photon energy.", "r²SCAN puts the filled d bands of Au too high, so any transitions from them begin too low, in a true metal by some tenths of an eV. r²SCAN misplaces the f levels of La, so the transitions from or to them are unreliable.", "The lowest plasmon is taken as the first energy at which ε₁ rises through zero with an ε₂ under 2, or under 5 if that zero is sharp. The strongest peak of energy loss can lie far higher. Over 8 eV ε₁ often grazes zero, so the plasmon can be many eV wide, and another zero could have counted. Its energy hasn't been tested against measurement."], "values": {"unscreened_plasma_energy_of_free_electrons_eV": 2.35, "least_unscreened_plasma_energy_over_polarisations_eV": 1.72, "polarisation_of_plasmon_and_onset": "along c", "lowest_plasmon_eV": 11.99, "interband_onset_eV": null, "reflectance_percent": {"450 nm": 47, "550 nm": 54, "633 nm": 56, "650 nm": 56}, "permittivity_at_633_nm": {"ε1": -3.9, "ε2": 18}, "interband_ε2": {"0.5 eV": 49, "0.75 eV": 30, "1 eV": 31, "1.25 eV": 29, "1.5 eV": 25, "2 eV": 17, "3 eV": 9.2, "5 eV": 5.7}, "plasmonic_quality_−ε1/ε2_at_633_nm": 0.21, "colour_CIELAB": {"L*": 78, "a*": 1, "b*": 7, "C*": 7}, "sunlight_absorbed_by_an_opaque_piece_percent": 45, "daylight_through_a_10_nm_film_percent": 31, "width_of_hyperbolic_range_eV": 0.0, "absorption_of_a_small_sphere_in_water_um2_per_um3": {"400 to 700 nm": 22, "700 to 1350 nm": 5.3}, "mean_interband_ε2_from_800_to_2500_nm": 31}, "structure": {"cell": {"a": 5.022, "b": 9.059, "c": 7.233}, "sites": [["La", "2a", 0, 0.0787, 0], ["Y", "2a", 0, 0.3374, 0.3617], ["Y", "2b", 0.5, 0.1692, 0.656], ["Y", "2b", 0.5, 0.4288, 0.0196], ["Au", "2a", 0, 0.3523, 0.7583], ["Au", "2b", 0.5, 0.1623, 0.2565]], "relaxed_in": "r²SCAN", "starting_structure": "a calculated one from the Alexandria database"}, "ground_state": {"method": "r²SCAN", "program": "dft", "energy_above_hull_meV_per_atom": 19, "magnetic_order": "none"}, "notes_on_the_results": {"notes": ["The free electrons' plasma energy is 2.35 eV (2.2 along a, 1.7 along b and 2.9 along c). The plasmon is given for light polarised along c, where the crystal conducts best. That polarisation's ε₁ first rises through zero at 0.66 eV, but with an ε₂ of 32 that is too damped to count as a plasmon. The lowest zero that is sharp, or has little loss, is the plasmon at 11.99 eV.", "For light polarised along c, the ε₂ of the transitions between bands is already over 1 at 0.3 eV, the lowest energy that is looked at, so no onset is given. A clear window, in which it stays under 1 just above the plasmon, is looked for only where the plasmon lies under 5 eV.", "At 633 nm, depending on the polarisation, it reflects 52% along a, 60% along b and 57% along c, a contrast of 8 points.", "Between 0.5 and 5 eV, a small sphere of it in water absorbs with its most prominent peak at 4.24 eV, where its cross-section for each volume is 66 μm² per μm³ and ε is −0.59 + 4.9i. The sphere's plasmon needs ε₁ near −3.5 and a small ε₂.", "From 2.78 eV to 3.47 eV, ε₁ is negative for one polarisation and positive for another, and that is the widest of several such stretches. But to count as hyperbolic it has to be larger in size than ε₂ in both, and no such range is 0.05 eV wide. Within that stretch it comes nearest at 3.32 eV, where ε is 1.5 + 9.2i along a, −0.99 + 8.0i along b and −2.1 + 7.2i along c."]}, "run_times": {"this_property": ["r²SCAN single point with independent-particle optics (12 atoms, 200 k-points, 100-point k-mesh for the optics, 228 bands, k·p interpolation between the k-points): 2.8 min on 4 vCPUs (AMD EPYC)."]}}